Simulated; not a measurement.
{"formula": "C18H22CuN4O8S2", "space_group": "P-1", "property": "orbital make-up of the electronic states", "method": {"name": "r²SCAN+rVV10, with Löwdin's projections of the states", "program": "our DFT code", "known_error": "In our tests on 61 crystals, our DFT code and VASP agreed within 0.05 eV on a centre and 1 point on a share nine times in ten, but another choice of orbitals often changes a share by 10 to 60% of itself, and typically moves a centre by 0.1 eV, or by 0.3 for an early metal's d and 0.7 for a metal's p."}, "notes": ["Our DFT code projects the states on free atoms' orbitals, made orthogonal by Löwdin's method, and our own script averages over energy, so counts and shares are approximate.", "A shell's centre is the mean energy of the middle 80% of its filled states, over all its element's atoms, and its marks are the means around their 10% and 90% points. Its count includes its share of the bonds, so a formally empty shell has one too.", "Energies are from the valence-band top, and states are counted down to −12 eV. A shell may have gaps between its marks, so its centre is a mean and needn't be a level. Weight in a distant band can pull a mark far out, and the centre too.", "The shares of the highest filled and the lowest empty state are means over any states that are degenerate with them. Those within 0.3 eV can differ, since a flatter band nearby can outweigh that state.", "The rest of the states lies in shells that aren't named, such as most elements' outer s, or in no orbital, as between the atoms. Most metals' empty p shells aren't projected on, so their neighbours' counts and shares take in part of that weight.", "The remaining notes are on the crystal's structure and ground state.", "Without a U, the gap in r²SCAN+rVV10 of a compound with moments on an open d shell can be several times too narrow.", "r²SCAN+rVV10 can choose the wrong magnetic order, or give one to a crystal that really has none."], "caution": "Some of these results are doubtful; see the notes after them.", "values": {"filled_shells": {"N 2p": {"electrons_per_atom": 4.1, "centre_eV": -6.24, "lower_mark_eV": -9.3, "upper_mark_eV": -2.5}, "H 1s": {"electrons_per_atom": 0.6, "centre_eV": -6.7, "lower_mark_eV": -10.5, "upper_mark_eV": -3.7}, "Cu 3d": {"electrons_per_atom": 9.3, "centre_eV": -2.47, "lower_mark_eV": -4.6, "upper_mark_eV": -1.3}, "C 2p": {"electrons_per_atom": 2.7, "centre_eV": -5.78, "lower_mark_eV": -9.9, "upper_mark_eV": -2.2}, "O 2p": {"electrons_per_atom": 4.8, "centre_eV": -4.03, "lower_mark_eV": -7.5, "upper_mark_eV": -1.6}, "S 3p": {"electrons_per_atom": 1.4, "centre_eV": -7.31, "lower_mark_eV": -9.9, "upper_mark_eV": -5.1}}, "shares_within_0.3_eV_of_the_valence_band_top_percent": {"N 2p": 53, "Cu 3d": 33, "H 1s": 3, "C 2p": 2, "the rest": 8}, "shares_within_0.3_eV_of_the_conduction_band_bottom_percent": {"C 2p": 67, "O 2p": 30, "the rest": 2}, "shares_of_the_highest_filled_state_percent": {"N 2p": 54, "Cu 3d": 32, "H 1s": 3, "C 2p": 2, "O 2p": 1, "the rest": 8}, "shares_of_the_lowest_empty_state_percent": {"C 2p": 67, "O 2p": 29, "the rest": 3}, "other_spins_edge_below_the_valence_band_top_eV": 1.09, "other_spins_edge_above_the_conduction_band_bottom_eV": 0.0, "top_and_bottom_have_opposite_spins": false}, "structure": {"cell": {"a": 5.924, "b": 8.17, "c": 10.796, "alpha": 78.43, "beta": 79.16, "gamma": 73.63}, "sites": [["N", "2i", 0.0784, 0.0991, 0.1359], ["N", "2i", 0.2399, 0.772, 0.0343], ["H", "2i", -0.0032, 0.0422, 0.2188], ["H", "2i", 0.0374, 0.6541, 0.8018], ["H", "2i", 0.0392, 0.8693, 0.6013], ["H", "2i", 0.088, 0.344, 0.0361], ["H", "2i", 0.1676, 0.7049, 0.1151], ["H", "2i", 0.2563, 0.0681, 0.1403], ["H", "2i", 0.3503, 0.5443, 0.9458], ["H", "2i", 0.3937, 0.7922, 0.0501], ["H", "2i", 0.3862, 0.7385, 0.8458], ["H", "2i", 0.3807, 0.9555, 0.4595], ["H", "2i", 0.5036, 0.5123, 0.2748], ["Cu", "1a", 0, 0, 0], ["C", "2i", 0.0263, 0.713, 0.8854], ["C", "2i", 0.0748, 0.6477, 0.5155], ["C", "2i", 0.1424, 0.3908, 0.4056], ["C", "2i", 0.1423, 0.7921, 0.5298], ["C", "2i", 0.2071, 0.546, 0.4233], ["C", "2i", 0.2697, 0.683, 0.9238], ["C", "2i", 0.3324, 0.8407, 0.4503], ["C", "2i", 0.4006, 0.5929, 0.3446], ["C", "2i", 0.4591, 0.7412, 0.3567], ["O", "2i", 0.13, 0.3542, 0.7777], ["O", "2i", 0.2176, 0.0911, 0.6817], ["O", "2i", 0.266, 0.2963, 0.3304], ["O", "2i", 0.4043, 0.0928, 0.8645], ["S", "2i", 0.3026, 0.1942, 0.7494]], "relaxed_in": "r²SCAN+rVV10", "starting_structure": "a measured one from the Crystallography Open Database"}, "ground_state": {"method": "r²SCAN+rVV10", "program": "our DFT code", "energy_above_hull_meV_per_atom": 191, "magnetic_order": "ferromagnetic", "kind_of_order_is_decided_in_this_method": false}, "notes_on_the_results": {"notes": ["What a shell has below the lowest energy that is counted, as in the 2s bands of N, O and F, is left out, so its count can be short. That limit may run through a band here, so the marks and centres of H 1s may depend on it.", "The remaining notes are on the crystal's structure and ground state.", "Its volume ends 6% smaller than in the measured structure from which it began. The calculation leaves out thermal and zero-point expansion.", "The magnetic order is undecided, since the lowest states are too close to rank with confidence.", "The gap depends on the order: in r²SCAN+rVV10 and on the same k-points, another state, with opposed spins and no net moment, has a gap that is 0.06 eV wider."]}, "run_times": {"this_property": ["Our DFT code, r²SCAN+rVV10 single point with density of states (55 atoms, 60 k-points, 420-point k-mesh for the density of states, spin-polarised): 4.7 min on 16 vCPUs (AMD EPYC)."]}}